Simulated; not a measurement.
{"material": "amorphous In₀.₈Mg₀.₂O₁.₄ on GaN", "family": "amorphous insulators on GaN and silicon carbide", "design": {"channel": "GaN", "host": "In", "guest": "Mg", "share": 0.2, "nitrogen": 0}, "what": "one cell of amorphous In₀.₈Mg₀.₂O₁.₄", "formula": "In40Mg10O70", "method": "Quenched from the melt with the learned potential PET-MAD, which also gave the vibrations, and relaxed with its cell in r²SCAN (our DFT code). The gap with vibrations is from one snapshot, so its difference from the gap at rest is noisy. A gap is at Γ. It passes over one filled level for every 20 anions, and up to as many empty ones that are spread over fewer than ten atoms. The optical permittivity is from r²SCAN in VASP.", "check_against_measurements": {"summary": "Barriers for holes were compared with 18 photoemission values from three groups, mostly of simple oxides on GaN. A change of insulator within one group's values was 0.63 eV off, against 1.03 eV for predicting no change, but among the metal oxides alone it was hardly better than predicting no change. Barriers for electrons failed the same check (1.6 eV off, no better than no change), and oxynitrides, the interface's own dipole and the other properties are unchecked.", "properties": {"barrier for holes": {"bar": "missed, with an error in a change of 0.63 eV, where 0.5 was allowed and predicting no change gives 1.03", "least_change_taken_as_resolved": "0.65 eV"}}, "failed": {"barrier for electrons": "an error in a change of 1.63 eV, against a bar of 0.50 and 1.60 for predicting no change"}}, "known_limit": "Against 12 measured cases on GaN and SiC, ten of this method's conduction edges were within about 0.8 eV, as often high as low. MgO's was about 3 eV too low, and that of an oxide of Al and Ti 1.5 eV too high. So a change in the barrier for electrons between insulators was no better than predicting none.", "caveats": ["By our own rule, a cell is partly crystallised if its cations' strongest Bragg peak is over half a perfect crystal's. Glassy ones have 0.15 to 0.4 of it, and some lie between.", "The hybrid's gaps of these glasses can miss those of real films by about 2 eV either way. Silica's is 9.9 eV against a measured 8.9 (Afanas'ev and Stesmans, 2000), and MgO's barriers on GaN are 2.3 eV for holes and 0.1 for electrons, against a measured 1.2 and 2.8 (Supardan and colleagues, 2019)."], "quench_ps": 14.7, "partly_crystallised": false, "density_g_cm3": 6.165, "optical_permittivity_zz": 4.214, "gap_ev": {"r2scan": 1.378, "hse06": 2.344, "dielectric_dependent_pbe0": 2.948, "dielectric_dependent_pbe0_with_vibrations": 2.806}, "cations": {"In": {"anions_around": 5.45, "median_bond_angstrom": 2.164}, "Mg": {"anions_around": 4.7, "median_bond_angstrom": 2.024}}, "largest_force_left_ev_angstrom": 0.036, "structure_from_learned_potential": {"lattice_angstrom": [[11.728, 0.0, 0.0], [0.0, 11.728, 0.0], [0.0, 0.0, 11.728]], "sites_fractional": [["O", 0.0463, 0.9052, 0.7174], ["O", 0.6851, 0.2962, 0.4884], ["O", 0.9667, 0.6572, 0.2711], ["O", 0.2211, 0.1784, 0.9256], ["In", 0.6581, 0.2263, 0.1011], ["O", 0.8979, 0.2939, 0.6351], ["In", 0.4653, 0.0663, 0.5748], ["O", 0.4481, 0.7248, 0.9625], ["In", 0.4386, 0.8594, 0.8345], ["O", 0.349, 0.4048, 0.9295], ["O", 0.6381, 0.8887, 0.2829], ["O", 0.2501, 0.3066, 0.7085], ["In", 0.7377, 0.7505, 0.235], ["O", 0.9952, 0.705, 0.8302], ["In", 0.1161, 0.6447, 0.1691], ["O", 0.4151, 0.0372, 0.8885], ["In", 0.7993, 0.4417, 0.6077], ["In", 0.0681, 0.5447, 0.8456], ["In", 0.1154, 0.0116, 0.5869], ["In", 0.2991, 0.7964, 0.6242], ["Mg", 0.1215, 0.8975, 0.1259], ["Mg", 0.8781, 0.5208, 0.3], ["In", 0.2514, 0.3981, 0.2402], ["In", 0.5474, 0.5247, 0.2476], ["O", 0.1417, 0.815, 0.2684], ["In", 0.2806, 0.8968, 0.3412], ["Mg", 0.5905, 0.9952, 0.1696], ["O", 0.9877, 0.9515, 0.4699], ["In", 0.2639, 0.2571, 0.5226], ["O", 0.4384, 0.2273, 0.4781], ["O", 0.4436, 0.9398, 0.1239], ["In", 0.5548, 0.365, 0.8098], ["O", 0.8762, 0.4614, 0.1498], ["O", 0.0236, 0.3668, 0.8686], ["Mg", 0.3305, 0.5953, 0.4103], ["O", 0.3512, 0.6372, 0.5747], ["In", 0.9417, 0.252, 0.4624], ["In", 0.8857, 0.9895, 0.7644], ["O", 0.2707, 0.826, 0.7912], ["O", 0.0241, 0.0305, 0.1506], ["O", 0.0052, 0.1354, 0.7783], ["O", 0.5938, 0.7444, 0.5286], ["In", 0.1839, 0.3475, 0.9708], ["In", 0.6072, 0.6678, 0.9066], ["O", 0.7203, 0.3463, 0.7443], ["O", 0.4165, 0.0032, 0.4026], ["O", 0.811, 0.8663, 0.6552], ["O", 0.3846, 0.4765, 0.153], ["O", 0.24, 0.5889, 0.8156], ["O", 0.0818, 0.4789, 0.67], ["O", 0.6109, 0.3928, 0.1501], ["In", 0.2857, 0.4882, 0.6787], ["Mg", 0.4549, 0.3542, 0.0521], ["O", 0.4648, 0.4441, 0.6734], ["O", 0.823, 0.7948, 0.4033], ["O", 0.0931, 0.1925, 0.543], ["O", 0.2523, 0.247, 0.3386], ["O", 0.7606, 0.1176, 0.7724], ["O", 0.7792, 0.3197, 0.9948], ["Mg", 0.7079, 0.1841, 0.3588], ["In", 0.7345, 0.4825, 0.0417], ["In", 0.081, 0.5206, 0.4891], ["Mg", 0.1314, 0.8235, 0.8787], ["O", 0.55, 0.2455, 0.947], ["In", 0.3208, 0.58, 0.9792], ["O", 0.5849, 0.4932, 0.9336], ["In", 0.07, 0.0766, 0.9402], ["O", 0.9988, 0.2574, 0.3014], ["O", 0.5863, 0.6706, 0.1534], ["O", 0.0633, 0.7642, 0.0389], ["O", 0.1847, 0.5461, 0.3175], ["O", 0.8152, 0.1269, 0.4792], ["O", 0.2778, 0.696, 0.1087], ["O", 0.1398, 0.5219, 0.0198], ["Mg", 0.5183, 0.6142, 0.6209], ["O", 0.6118, 0.9123, 0.8284], ["In", 0.599, 0.0833, 0.8681], ["In", 0.4339, 0.7662, 0.1451], ["In", 0.8527, 0.0305, 0.0943], ["In", 0.7382, 0.6569, 0.4869], ["O", 0.457, 0.4873, 0.3901], ["O", 0.2844, 0.0931, 0.6253], ["O", 0.9234, 0.442, 0.4464], ["In", 0.0683, 0.295, 0.7033], ["In", 0.4083, 0.1553, 0.2977], ["O", 0.581, 0.1435, 0.2562], ["In", 0.5334, 0.3809, 0.5109], ["O", 0.937, 0.1752, 0.0003], ["In", 0.5333, 0.8651, 0.4195], ["O", 0.3983, 0.7573, 0.3368], ["O", 0.5533, 0.7097, 0.7493], ["O", 0.77, 0.6475, 0.9736], ["In", 0.3312, 0.0598, 0.0472], ["In", 0.9577, 0.7482, 0.6599], ["O", 0.4483, 0.8979, 0.6422], ["In", 0.8066, 0.9517, 0.4895], ["O", 0.8228, 0.8533, 0.1239], ["O", 0.7233, 0.5882, 0.3193], ["Mg", 0.735, 0.2027, 0.6238], ["O", 0.0649, 0.6939, 0.5251], ["O", 0.2429, 0.4375, 0.5065], ["Mg", 0.6224, 0.8507, 0.6679], ["O", 0.5116, 0.178, 0.7191], ["In", 0.1223, 0.1506, 0.2418], ["O", 0.1302, 0.3036, 0.1338], ["O", 0.6786, 0.0571, 0.0382], ["O", 0.6461, 0.5185, 0.5577], ["In", 0.0101, 0.7934, 0.3843], ["O", 0.3824, 0.2156, 0.1287], ["In", 0.3364, 0.1646, 0.785], ["In", 0.8978, 0.7694, 0.9844], ["O", 0.9236, 0.9448, 0.9311], ["O", 0.2524, 0.0324, 0.2236], ["O", 0.8474, 0.6136, 0.6203], ["In", 0.857, 0.2575, 0.8498], ["O", 0.1896, 0.9543, 0.9836], ["O", 0.8, 0.1793, 0.2075], ["O", 0.2126, 0.8865, 0.5037], ["O", 0.6303, 0.985, 0.5344], ["In", 0.9269, 0.2959, 0.1356]]}, "structure_after_r2scan": {"lattice_angstrom": [[11.801, -0.305, -0.178], [-0.305, 11.694, 0.065], [-0.178, 0.065, 11.634]], "sites_fractional": [["O", 0.0502, 0.9138, 0.7234], ["O", 0.6721, 0.2703, 0.4843], ["O", 0.014, 0.6214, 0.3448], ["O", 0.2266, 0.1645, 0.941], ["In", 0.6475, 0.2312, 0.101], ["O", 0.8831, 0.2665, 0.6318], ["In", 0.4598, 0.0691, 0.5763], ["O", 0.4384, 0.7255, 0.9551], ["In", 0.4397, 0.8497, 0.8132], ["O", 0.3392, 0.4154, 0.9247], ["O", 0.655, 0.9108, 0.3143], ["O", 0.2432, 0.3067, 0.7159], ["In", 0.7329, 0.7688, 0.2388], ["O", 0.0005, 0.7085, 0.8392], ["In", 0.1176, 0.6276, 0.1765], ["O", 0.4083, 0.0252, 0.889], ["In", 0.8259, 0.4387, 0.617], ["In", 0.0574, 0.5398, 0.8391], ["In", 0.125, 0.0109, 0.5867], ["In", 0.2813, 0.7799, 0.6002], ["Mg", 0.0911, 0.8758, 0.1261], ["Mg", 0.8815, 0.5188, 0.306], ["In", 0.2781, 0.3985, 0.2261], ["In", 0.5599, 0.5331, 0.2434], ["O", 0.1494, 0.8171, 0.2688], ["In", 0.2966, 0.9063, 0.3198], ["Mg", 0.5795, 0.9901, 0.1805], ["O", 0.9871, 0.939, 0.4872], ["In", 0.2568, 0.2644, 0.5244], ["O", 0.4283, 0.234, 0.4852], ["O", 0.4283, 0.9199, 0.1462], ["In", 0.5747, 0.3629, 0.8043], ["O", 0.8929, 0.4708, 0.1506], ["O", 0.0245, 0.3569, 0.8694], ["Mg", 0.3433, 0.5913, 0.4075], ["O", 0.3672, 0.6314, 0.573], ["In", 0.9385, 0.2447, 0.4579], ["In", 0.8826, 0.9979, 0.7609], ["O", 0.2726, 0.8248, 0.769], ["O", 0.0235, 0.0256, 0.1469], ["O", 0.0062, 0.1327, 0.7868], ["O", 0.6164, 0.7463, 0.5277], ["In", 0.1828, 0.3412, 0.9672], ["In", 0.5946, 0.6644, 0.9181], ["O", 0.7472, 0.3814, 0.7695], ["O", 0.4269, 0.0124, 0.3978], ["O", 0.8124, 0.8688, 0.6533], ["O", 0.4045, 0.5334, 0.1326], ["O", 0.2259, 0.5861, 0.7961], ["O", 0.0222, 0.4663, 0.6699], ["O", 0.6236, 0.4042, 0.1502], ["In", 0.304, 0.4851, 0.6835], ["Mg", 0.4667, 0.3924, 0.039], ["O", 0.4766, 0.4415, 0.6715], ["O", 0.8428, 0.7878, 0.3897], ["O", 0.0893, 0.189, 0.5458], ["O", 0.2465, 0.2485, 0.3437], ["O", 0.7544, 0.1205, 0.7763], ["O", 0.7798, 0.3187, 0.0012], ["Mg", 0.7002, 0.1715, 0.3509], ["In", 0.7469, 0.4837, 0.0385], ["In", 0.0651, 0.5318, 0.5007], ["Mg", 0.1363, 0.8307, 0.8498], ["O", 0.5402, 0.2491, 0.9465], ["In", 0.3028, 0.5899, 0.967], ["O", 0.5809, 0.4876, 0.9357], ["In", 0.0619, 0.0728, 0.9526], ["O", 0.9993, 0.2483, 0.2986], ["O", 0.5886, 0.6922, 0.1531], ["O", 0.0014, 0.7344, 0.1042], ["O", 0.2202, 0.5407, 0.2957], ["O", 0.816, 0.1113, 0.4574], ["O", 0.2503, 0.7177, 0.0841], ["O", 0.1343, 0.5198, 0.0115], ["Mg", 0.5346, 0.6124, 0.6193], ["O", 0.6049, 0.9185, 0.8212], ["In", 0.593, 0.0845, 0.8708], ["In", 0.4169, 0.7378, 0.1468], ["In", 0.8403, 0.0369, 0.0948], ["In", 0.7478, 0.6519, 0.4791], ["O", 0.4665, 0.4851, 0.3846], ["O", 0.2863, 0.0945, 0.6326], ["O", 0.9111, 0.4264, 0.4489], ["In", 0.0589, 0.2877, 0.7006], ["In", 0.4053, 0.1742, 0.3002], ["O", 0.5675, 0.1453, 0.2457], ["In", 0.5449, 0.3776, 0.5078], ["O", 0.9315, 0.174, 0.0045], ["In", 0.5278, 0.8676, 0.4369], ["O", 0.4007, 0.7563, 0.3407], ["O", 0.5594, 0.709, 0.7513], ["O", 0.7636, 0.6446, 0.9611], ["In", 0.3185, 0.016, 0.0393], ["In", 0.9627, 0.7614, 0.6634], ["O", 0.445, 0.8846, 0.6117], ["In", 0.8032, 0.9384, 0.4727], ["O", 0.7992, 0.8628, 0.1094], ["O", 0.7314, 0.5914, 0.3086], ["Mg", 0.7298, 0.161, 0.6012], ["O", 0.1035, 0.7047, 0.5619], ["O", 0.2198, 0.4438, 0.5213], ["Mg", 0.6344, 0.8538, 0.6698], ["O", 0.5072, 0.1809, 0.7256], ["In", 0.1246, 0.1541, 0.2357], ["O", 0.1299, 0.3055, 0.1304], ["O", 0.6612, 0.0571, 0.0423], ["O", 0.6649, 0.5113, 0.5617], ["In", 0.0405, 0.7944, 0.4039], ["O", 0.3923, 0.2922, 0.1611], ["In", 0.336, 0.1681, 0.7952], ["In", 0.8868, 0.772, 0.9804], ["O", 0.9144, 0.9439, 0.9284], ["O", 0.2674, 0.0562, 0.2093], ["O", 0.8759, 0.6205, 0.5956], ["In", 0.8552, 0.2596, 0.8531], ["O", 0.1642, 0.931, 0.9826], ["O", 0.7926, 0.18, 0.2053], ["O", 0.2147, 0.8988, 0.4827], ["O", 0.6364, 0.0034, 0.5573], ["In", 0.9276, 0.2997, 0.1382]]}, "run_times": ["r²SCAN and HSE06 on the channel's crystal in our DFT code (4 atoms): 11 s on 16 vCPUs (Intel Xeon).", "melt, quench and vibrations of the glass with PET-MAD, 6 runs (120 atoms): 2,416 to 3,695 s each on 4 vCPUs (AMD EPYC).", "r²SCAN relaxation of the glass in our DFT code, 6 runs (120 atoms): 203 to 522 s each on 16 vCPUs (AMD EPYC).", "levels of the glass in our DFT code, once with HSE06 and twice with dielectric-dependent PBE0, 6 runs (120 atoms): 329 to 524 s each on 16 vCPUs (AMD EPYC).", "melt and quench of the insulator on the channel with PET-MAD, 10 runs (297 atoms): 944 to 2,157 s each on 16 vCPUs (AMD EPYC, Intel Xeon).", "r²SCAN relaxation of the stack in our DFT code, 10 runs (387 atoms): 360 to 776 s each on 16 vCPUs (AMD EPYC, Intel Xeon)."]}